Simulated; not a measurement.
{"formula": "Ag3PO4", "space_group": "P-43n", "property": "Bader charges", "method": {"name": "r²SCAN, with Bader's analysis of the density", "program": "our DFT code", "known_error": "In our tests on over 100 crystals, our DFT code's and VASP's mean charges of an element differed by 0.01 e in the median, and by about 0.3 e at most, in perchlorates, where our DFT code's match a calculation with all the electrons."}, "notes": ["A Bader charge is not an oxidation state: in a salt it's usually smaller, and in an alloy it also counts how the atoms share the space.", "Our own script averages the atoms' charges, and gives any maximum of the density on a bond between two like atoms of a non-metal or metalloid to those atoms.", "The remaining notes are on the crystal's structure and ground state.", "A real form can lie above another if it is made at high pressure or temperature. DFT can also misrank two forms, as r²SCAN puts rutile above anatase, and hcp Co above bcc.", "r²SCAN puts Cu's and Ag's filled d levels too high, so such a compound's gap is typically 0.8 to 1.5 eV too narrow, and can close."], "caution": "The crystal's structure or ground state is in some doubt; see the notes after the results.", "values": {"mean_charges_e": {"Ag": 0.68, "P": 3.84, "O": -1.47}, "mean_basin_volumes_Å3": {"Ag": 18.3, "P": 2.9, "O": 12.8}}, "structure": {"cell": {"a": 6.019}, "sites": [["Ag", "6c", 0.25, 0.5, 0], ["P", "2a", 0, 0, 0], ["O", "8e", 0.1488, 0.1488, 0.1488]], "relaxed_in": "r²SCAN", "starting_structure": "a measured one from the Crystallography Open Database"}, "ground_state": {"method": "r²SCAN", "program": "our DFT code", "energy_above_hull_meV_per_atom": 12, "magnetic_order": "none"}, "notes_on_the_results": {"notes": ["The remaining notes are on the crystal's structure and ground state.", "The crystal lies 12 meV per atom above another structure of this formula, one built by analogy with a form of Ag₃VO₄, in space group C2/c."]}, "run_times": {"this_property": ["Our DFT code, r²SCAN single point with Bader charges (16 atoms, 256 k-points): 17 s on 4 vCPUs (AMD EPYC)."]}}